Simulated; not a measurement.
{"formula": "HfZr4N5", "space_group": "I4/m", "property": "surface energy and work function", "of": {"face": "(1 0 0)", "termination": "ZrN, with ZrN at 0.76 Å and HfN at 1.47 Å beneath it as cut"}, "method": {"name": "r²SCAN on a slab", "program": "dft", "known_error": "In our r²SCAN tests, work functions were 0.2 eV too low on average and up to 0.7 (37 faces of 16 crystals), and five elements' mean surface energies within 21% of measurement; compounds' are untested."}, "notes": ["The surface stress is rough: in our test on one face of a metal, it went from 0.8 to 1.9 N/m with the mesh and the thickness.", "The cut breaks 24.2 Zr–Zr (3.23 to 3.25 Å), 18.1 Hf–Zr (3.23 to 3.25 Å), 18.1 Zr–N (2.28 to 2.30 Å) and 6.0 Hf–N (2.25 Å) bonds per nm², for the two new faces together.", "The slab is bare and stoichiometric. A learned potential (PET-OMat) chose its cut and starting positions, from which r²SCAN relaxed it. A reconstruction may have been missed, and no other thickness was tried.", "The values leave out spin–orbit coupling."], "caution": "Some of these results are doubtful; see the notes after them.", "structure": {"cell": {"a": 7.237, "c": 4.569}, "sites": [["Hf", "2a", 0, 0, 0], ["Zr", "8h", 0.2002, 0.4019, 0], ["N", "2b", 0, 0, 0.5], ["N", "8h", 0.0984, 0.7056, 0]], "relaxed_in": "r²SCAN", "starting_structure": "a calculated one from the Alexandria database", "slab": {"atoms": 30, "thickness_A": 10.9, "surface_cell": {"a": 4.57, "b": 7.24, "gamma": 90.0}}}, "values": {"surface_energy_J_per_m2": 2.1, "work_function_eV": 2.3, "tensile_surface_stress_averaged_over_directions_N_per_m": 1.8, "outer_atoms_move_out_from_slab_middle_A": {"Zr": -0.14, "N": -0.06}}, "ground_state": {"method": "r²SCAN", "program": "dft", "energy_above_hull_meV_per_atom": 30, "magnetic_order": "none"}, "notes_on_the_results": {"notes": ["The final run, on a finer mesh than the relaxation's, leaves forces of up to 0.11 eV/Å, so the moves are rough."]}, "run_times": {"this_property": ["The learned potential PET-OMat, first guess at the structure, which DFT may not use (10 atoms): 9 s on 4 vCPUs (AMD EPYC).", "The learned potential PET-OMat, screening and relaxations of candidate slabs, 4 runs (at most 112 atoms): from 21 s (1 face) to 3.0 min (14 faces) on 16 vCPUs, summing to 4.9 min.", "r²SCAN relaxation in a fixed cell (50 atoms, 32 k-points, cell with vacuum, 7 steps): 83 s on 16 vCPUs (AMD EPYC).", "r²SCAN relaxation in a fixed cell (30 atoms, 40 k-points, cell with vacuum, 8 steps): 3.0 min on 4 vCPUs (Intel Xeon Platinum 8488C).", "r²SCAN single point, 5 runs: from 72 s (10 atoms, 1,872 k-points) to 3.6 min (10 atoms, 1,728 k-points) on 4 vCPUs, summing to 11 min.", "r²SCAN relaxation in a fixed cell (30 atoms, 64 k-points, cell with vacuum, 6 steps): 34 s on 16 vCPUs (AMD EPYC).", "r²SCAN single point (30 atoms, 144 k-points, cell with vacuum): 36 s on 16 vCPUs (AMD EPYC).", "Together these used 2.9 vCPU-hours.", "These runs were for 3 cuts of its faces together."]}}